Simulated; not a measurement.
{"formula": "Ta5Si0.75Ga2.25", "space_group": "I4/mcm", "property": "random alloy", "of": {"alloy": "Ta5(Si1-xGax)3", "x": 0.75}, "method": {"name": "r²SCAN on a special quasirandom cell of 64 atoms, at 0 K and without the entropy of mixing", "program": "The DFT code, and icet 4.0 for the arrangement", "known_error": "We have no test on such alloys, and in our tests on eight alloys of two metals, the mixing energy missed the measured or fitted one by 17 meV per atom on average, and by 48 in Cu–Au."}, "notes": ["Neither end member was found to have moments, and the cell was calculated without spin.", "The distances are means over each shared site's 9 or 10 nearest atoms.", "Si is spread evenly over 2 kinds of site, though real atoms may prefer one.", "The formation energy is relative to bcc Ta, α-Ga and diamond Si."], "values": {"mixing_energy_meV_per_atom": -14.2, "interaction_parameter_eV_per_shared_site": -0.202, "formation_energy_eV_per_atom": -0.425, "density_g_per_cm3": 13.69, "volume_Å3_per_atom": 16.42, "volume_above_vegards_law_percent": 0.0, "mean_nearest_neighbour_distances_Å": {"Ta–Si": 2.68, "Ta–Ga": 2.71, "Si–Ga": 2.48, "Ga–Ga": 2.49}}, "structure": {"cell": {"a": 6.65, "c": 11.882}, "sites": [["Ta", "4c", 0, 0, 0], ["Ta", "16l", 0.1638, 0.6638, 0.1531], [{"Si": 0.25, "Ga": 0.75}, "4a", 0, 0, 0.25], [{"Si": 0.25, "Ga": 0.75}, "8h", 0.368, 0.868, 0]], "relaxed_in": "r²SCAN", "starting_structure": "one between the relaxed Ta5Si3 and Ta5Ga3, both begun in the structure of Ta5Si3, which is a measured one from the Crystallography Open Database"}, "ground_state": {"method": "r²SCAN", "program": "dft", "energy_above_hull_meV_per_atom": 14}, "notes_on_the_results": {"notes": ["Among measured and predicted phases the hull is of Ta3Ga2 (P4/mbm), Ta5GaSi2 (I4/mcm) and Ta2Ga (I4/mcm), and lies 28 meV per atom below the end members in this structure, from which the mixing energy is taken.", "The mixing energy takes the end members on their usual meshes, and would be −14.5 meV per atom with them on the cell's own k-points. In our tests on small cells of metals, the k-points left errors of up to 4 meV per atom in the mixing energy.", "The structure is the supercell's average, in Ta5Si3's symmetry, and the atoms lie up to 0.08 Å from its sites. A learned potential took the relaxation's first steps, and DFT finished it."]}, "run_times": {"this_property": ["r²SCAN single point, 4 runs (16 atoms): from 9 s (36 k-points, spin-polarised) to 16 s (147 k-points, spin-polarised, light settings) on 4 vCPUs (AMD EPYC), summing to 50 s.", "r²SCAN single point (16 atoms, 432 k-points): 8 s on 16 vCPUs (AMD EPYC).", "r²SCAN relaxation, 2 runs (16 atoms): 9 s (144 k-points, 5 steps) and 10 s (432 k-points, 3 steps) on 16 vCPUs (AMD EPYC).", "r²SCAN single point with band energies (16 atoms, 200 k-points, bands at 90 k-points): 10 s on 16 vCPUs (AMD EPYC).", "r²SCAN single point with density of states (16 atoms, 75 k-points, 600-point k-mesh for the density of states): 9 s on 16 vCPUs (AMD EPYC).", "r²SCAN+SOC single point with density of states (16 atoms, 75 k-points, 600-point k-mesh for the density of states): 17 s on 16 vCPUs (AMD EPYC).", "The learned potential PET-MAD, first guess at the structure, which DFT may not use (16 atoms): 10 s on 4 vCPUs (AMD EPYC).", "r²SCAN single point, 6 runs (16 atoms): from 9 s (147 k-points, light settings) to 50 s (384 k-points) on 4 vCPUs (AMD EPYC), summing to 2.5 min.", "r²SCAN single point, 2 runs: 12 s (16 atoms, 432 k-points) and 3.0 min (64 atoms, 96 k-points) on 16 vCPUs (AMD EPYC).", "r²SCAN relaxation, 2 runs (5 steps): 11 s (16 atoms, 144 k-points) and 3.1 min (64 atoms, 36 k-points) on 16 vCPUs (AMD EPYC).", "r²SCAN single point with band energies (16 atoms, 200 k-points, bands at 90 k-points): 16 s on 16 vCPUs (AMD EPYC).", "The learned potential PET-MAD, relaxations of the shaken end members, with the choice of their supercell (64 atoms): 37 s on 4 vCPUs (AMD EPYC).", "icet and the learned potential PET-MAD, search for a special quasirandom structure, and its relaxation to start DFT from (64 atoms): 34 s on 4 vCPUs (AMD EPYC).", "Together these used 2.4 vCPU-hours.", "Of these, the runs added for a random alloy's supercell (methods run: r²SCAN, a learned potential) used 2.3 vCPU-hours.", "A calculation may also rest on runs that weren't added for it.", "Its runs, timed or not, include those on its pure end members."]}}